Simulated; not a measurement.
{"formula": "YPd2Ga", "space_group": "P6_3/mmc", "property": "optical response and colour of a metal", "method": {"name": "r²SCAN", "program": "dft", "known_error": "In our tests on 21 metals, its reflectance near 633 nm missed the measured one by 4 percentage points in the median, but by 19 to 28 in copper, TiN and AuAl₂, and in an earlier test by 38 in VN."}, "notes": ["The spectrum is that of independent particles, without local fields or spin–orbit coupling. The free electrons' damping isn't calculated, but taken as 0.1 eV. The transitions between bands are smeared by 0.1 eV, and their lifetimes, which would smooth peaks and dips, are left out.", "A reflectance is a flat surface's at normal incidence, and the colour is that of its mirror reflection in daylight. They and ε are means over polarisations. The film is free-standing and has that mean ε, and the sunlight is AM1.5G. The sphere is far smaller than the wavelength, and a value for a range is a mean over photon energy. The dip is the lowest clear local minimum from 390 to 750 nm, and its place is only rough.", "The lowest plasmon is taken as the first energy at which ε₁ rises through zero with an ε₂ under 2, or under 5 if that zero is sharp. The strongest peak of energy loss can lie far higher. Over 8 eV ε₁ often grazes zero, so the plasmon can be many eV wide, and another zero could have counted. Its energy hasn't been tested against measurement."], "caution": "The crystal's structure or ground state is in some doubt; see the notes after the results.", "structure": {"cell": {"a": 4.363, "c": 9.033}, "sites": [["Y", "2c", "1/3", "2/3", 0.25], ["Pd", "4f", "1/3", "2/3", 0.5792], ["Ga", "2a", 0, 0, 0]], "relaxed_in": "r²SCAN", "starting_structure": "a calculated one from the Alexandria database"}, "values": {"unscreened_plasma_energy_of_free_electrons_eV": 5.23, "least_unscreened_plasma_energy_over_polarisations_eV": 4.14, "polarisation_of_plasmon_and_onset": "across c", "lowest_plasmon_eV": 12.56, "interband_onset_eV": null, "reflectance_percent": {"450 nm": 37, "550 nm": 47, "633 nm": 67, "650 nm": 68}, "permittivity_at_633_nm": {"ε1": -7.2, "ε2": 9.1}, "dip_in_reflectance": {"wavelength_nm": 500, "reflectance_percent": 32}, "interband_ε2": {"0.5 eV": 95, "0.75 eV": 33, "1 eV": 19, "1.25 eV": 13, "1.5 eV": 12, "2 eV": 8.1, "3 eV": 8.6, "5 eV": 7.2}, "plasmonic_quality_−ε1/ε2_at_633_nm": 0.79, "colour_CIELAB": {"L*": 75, "a*": 14, "b*": 15, "C*": 21}, "sunlight_absorbed_by_an_opaque_piece_percent": 36, "daylight_through_a_10_nm_film_percent": 51, "width_of_hyperbolic_range_eV": 0.0, "absorption_of_a_small_sphere_in_water_um2_per_um3": {"400 to 700 nm": 28, "700 to 1350 nm": 4.5}, "mean_interband_ε2_from_800_to_2500_nm": 27}, "ground_state": {"method": "r²SCAN", "program": "dft", "energy_above_hull_meV_per_atom": 5, "magnetic_order": "none"}, "notes_on_the_results": {"notes": ["The free electrons' plasma energy is 5.23 eV (5.7 across c and 4.1 along c). The plasmon is given for light polarised across c, where the crystal conducts best. That polarisation's ε₁ first rises through zero at 2.44 eV, but with an ε₂ of 6.0 that is too damped to count as a plasmon. The lowest zero that is sharp, or has little loss, is the plasmon at 12.56 eV. By axis, the lowest plasmons are: none under 8 eV (a zero at 2.44 eV is too damped) across c and 5.59 eV (a zero at 1.18 eV is too damped) along c.", "Up to 8 eV, the mean ε₂ of the transitions between bands has a local peak of 9.6 at 3.2 eV. For light polarised across c, the ε₂ of the transitions between bands is already over 1 at 0.3 eV, the lowest energy that is looked at, so no onset is given. A clear window, in which it stays under 1 just above the plasmon, is looked for only where the plasmon lies under 5 eV.", "At 633 nm, by axis, ε is −7.6 + 5.2i across c and −6.4 + 17i along c. Depending on the polarisation, it reflects 70% across c and 60% along c, a contrast of 10 points.", "Between 0.5 and 5 eV, a small sphere of it in water absorbs with its most prominent peak at 2.28 eV, where its cross-section for each volume is 40 μm² per μm³ and ε is −2.1 + 5.5i for the polarisation that absorbs most. By 5 eV that cross-section has risen further, to 55. The sphere's plasmon needs ε₁ near −3.5 and a small ε₂.", "From 5.60 eV to 6.71 eV, ε₁ is negative for one polarisation and positive for another, and that is the widest of several such stretches. But to count as hyperbolic it has to be larger in size than ε₂ in both, and no such range is 0.05 eV wide. Within that stretch it comes nearest at 5.72 eV, where ε is −2.5 + 8.1i across c and 1.1 + 4.7i along c.", "The remaining notes are on the crystal's structure and ground state.", "The crystal lies 5 meV per atom above another structure of this formula, one from the Materials Project in space group Pnma."]}, "run_times": {"this_property": ["r²SCAN single point with independent-particle optics (8 atoms, 500 k-points, 136 bands, k·p interpolation between the k-points): 66 s on 4 vCPUs (AMD EPYC)."]}}